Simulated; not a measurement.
{"formula": "TiSb3S8", "space_group": "R-3m", "property": "electric field gradients and quadrupole couplings", "method": {"name": "r²SCAN+rVV10", "program": "dft", "known_error": "In our tests on 74 crystals, 83 quadrupole couplings of various elements lay typically 10% from the measured ones, and within 25% four times in five, though small ones can be far off."}, "notes": ["The gradients are for atoms at rest. Vzz is the tensor's principal value of largest size. A coupling is the size of eQVzz/h, for the isotope's tabulated quadrupole moment Q (Stone, IAEA, INDC(NDS)-0833, 2021). A site's number counts its element's sites in the structure's order.", "Spin–orbit coupling is left out, which can move the gradients at and beside Sb. In our tests it moved some heavy elements' by next to nothing, and Bi's in Bi₂Se₃ by over half."], "caution": "Some of these results are doubtful; see the notes after them.", "structure": {"cell": {"a": 7.314, "c": 17.761}, "sites": [["Ti", "3a", 0, 0, 0], ["Sb", "9e", 0.5, 0, 0], ["S", "6c", 0, 0, 0.2459], ["S", "18h", 0.1576, 0.8424, 0.0801]], "relaxed_in": "r²SCAN+rVV10", "starting_structure": "a calculated one from the Alexandria database"}, "values": {"sites": {"Ti": {"Vzz_1e21_V_per_m2": 1.5, "asymmetry": 0.0, "isotope": "49Ti", "quadrupole_coupling_size_MHz": 8.95, "highest_NQR_line_MHz": 1.92}, "Sb": {"Vzz_1e21_V_per_m2": -2.36, "asymmetry": 0.61, "Vzz_axis": "at 53° to its shortest bond (to S)", "isotope": "121Sb", "quadrupole_coupling_size_MHz": 31.0, "highest_NQR_line_MHz": 8.76}, "S1": {"Vzz_1e21_V_per_m2": -0.24, "asymmetry": 0.0, "isotope": "33S", "quadrupole_coupling_size_MHz": 0.4, "highest_NQR_line_MHz": 0.2}, "S2": {"Vzz_1e21_V_per_m2": -11.2, "asymmetry": 0.1, "isotope": "33S", "quadrupole_coupling_size_MHz": 18.7, "highest_NQR_line_MHz": 9.37}}}, "ground_state": {"method": "r²SCAN+rVV10", "program": "dft", "energy_above_hull_meV_per_atom": 61, "magnetic_order": "none"}, "notes_on_the_results": {"notes": ["By Löwdin's projections, Sb's p orbital along the axis of Vzz holds 0.81 electrons, and the two across it 0.79 each on average. These counts move charge from anions to cations, so they compare only between sites with like neighbours, and to about 0.03 electron. In our tests an imbalance of under 0.2 electron followed the gradient poorly.", "At Ti, S1 and S2, a coarser mesh of k-points may change the gradient by up to a quarter, or by 0.04 × 10²¹ V/m² where it is small.", "The remaining notes are on the crystal's structure and ground state.", "The crystal's relaxation began in space group C2/m with 12 atoms in the primitive cell, and ended within 0.03 Å of the higher symmetry of space group R-3m."]}, "run_times": {"this_property": ["r²SCAN+rVV10 single point with electric field gradients, 2 runs (12 atoms): 7 s (7×7×7 k-mesh) and 13 s (9×9×9 k-mesh) on 16 vCPUs (AMD EPYC).", "r²SCAN+rVV10 single point (12 atoms, 7×7×7 k-mesh): 11 s on 16 vCPUs (AMD EPYC).", "Together these used 8.3 vCPU-minutes."]}}